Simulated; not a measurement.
{"film": "amorphous In–Ga–Zn oxide (In:Ga:Zn = 4:2:3)", "defect": "one added O", "series": "Added O atoms in amorphous In–Ga–Zn oxide (In:Ga:Zn = 4:2:3), from site to site", "method": "Plane-wave PAW DFT in our DFT code, at the one k-point (¼, ¼, ¼) and at the film's own fixed lattice. r²SCAN found the structures, with the middle of a smooth cutoff at 330 eV in the searches and then at 540 eV. HSE06, DD-PBE0 and HISS are single points at those structures, at 510 eV. DD-PBE0 has 1/ε∞ = 0.267 of exact exchange, by the film's calculated ε∞, and HISS is a double range-separated hybrid. An even number of electrons was relaxed without spin, and then tested for a lower magnetic state in r²SCAN, but in the hybrids only at a peroxide's saddles with a narrow gap. \"HSE06, relaxed\" is no single point, but has each structure converged again in HSE06. At each charge DFT relaxed starting structures about the site. Where a first round of those gave a form of the wanted sort, with an even number of electrons, a learned potential proposed more. The lowest form of that sort was taken, which needn't be the lowest in the cell. Where hops were searched, it then settled, step by step, into any lower minimum that it reaches with its charge kept, either over less than 0.2 eV or, if that minimum is no hop away, by a way no higher than its lowest hop. The film wasn't annealed about it. At −2 the added O is an oxide ion like the rest, and is taken to be the one that is left over when all O are matched to the perfect film's sites by the least movement. At 0 two O are bonded, as a peroxide. The first starts lay within about 3.5 Å of the chosen O, and were followed wherever they relaxed to. The charge −1, which has one hole within 4.2 Å of the added O, was searched from their forms. A single hole counts as trapped if two atoms have at least 0.45 of its spin in r²SCAN, by Hirshfeld's moments. r²SCAN tends to spread a hole, and to distort the film too little about it. It may find none where a hybrid would, and the hybrids' single points may bind one too weakly. That, or a missed form, would make the correlation energy U too low. So a hole was also relaxed in HSE06 directly, with the metals pushed back from one O near the defect, and the spin set there. It began from r²SCAN's lowest minimum, or from the form with no hole, and r²SCAN's starts may include its result. In \"HSE06, relaxed\", levels and comparisons between sites take the lower of the two forms, unless that hole went over 4.2 Å away. Where it's over 0.1 eV the lower, those comparisons leave out the other methods' values that involve this charge, as a film's means always do. They leave out those values in every method where HSE06's hole didn't stay at the defect, and r²SCAN's lies over 0.2 eV above one that spread or went elsewhere. A formation energy has the Fermi level at the same method's conduction edge, counts O from ½O₂ at rest, and has Kumagai and Oba's correction for a charge's images. A level (q/q′) is the Fermi level at which those charges' lowest forms tie. Unless they say otherwise, levels are counted from the same method's conduction edge in the perfect cell, with its atoms at rest, so a positive one is in the band. The valence edge is that cell's highest filled level, and a level under it means that the holes would rather be in the band. Two charges' forms may lie at different places, and what is calculated from both then includes the energy of that move. The edges are from a 2×2×2 mesh through Γ. Electrons that spread over more than a quarter of the atoms are the band's, and give no value. Atoms' charges and spins, lengths and harmonic wavenumbers are r²SCAN's, the last with all but the defect's own atoms held. A free energy adds the ideal gases, those atoms' modes and an O₂'s spin states, less the chosen O's three modes for each O of the film that those atoms include or replace, and no other change in the film's vibrations or edges. To see whether the glass itself had relaxed, each of r²SCAN's forms was undone and relaxed, which can miss a gain. A form one hop away wasn't, and may include one. It's the end of a hop that was recorded, and others may end lower. In, Ga and Zn count as bonded to O, F or N within 2.65, 2.35 and 2.5 Å, and to Cl within 0.35 more. Two anions are bonded within 2.1 Å, or 2.3 with Cl. A metal's count of O leaves out an added O₂. Its bond to O is broken or made if it passes that length by 0.15 Å on both sides. Coordinates are in Å from the middle of the defect's anions, or from the O that has most of a lone hole, as are a form's distances to the chosen site and to other forms. The film's change leaves out any atom that is added or taken out, with its bonds.", "film's_making": "The film is modelled by 6 cubic, periodic and stoichiometric cells of 168 atoms, with no surface and no hydrogen of their own. A learned potential cooled each from a melt, at 10 K/ps from 1,900 to 700 K, at no pressure. 2 more of this film's cells were dropped for beginning to crystallise. r²SCAN relaxed the cells to zero pressure, though a cube keeps a shear stress of about 1 GPa, and aged them: it put a vacancy (neutral, and +2) or a proton at each O, or a hydride beside each metal atom, relaxed, undid that and relaxed again, and kept any form that was over 0.04 eV lower with no O–O or metal–metal bond. A wider search can still find lower ones. A sputtered or ALD film isn't made so, and its structure may differ.", "known_errors": "At 30 sites of ten such defects in three compositions, r²SCAN's search was repeated with up to twice the starts and other random shakes. Of their 55 forms, 51 kept their energy within 0.05 eV. The other four differed by 0.3 to 0.5 eV (20 to 35% of r²SCAN's mean gap), two each way, so a search can miss a lower form. In cells four times as large, relaxed again in r²SCAN at the lower cutoff and with no new search, 55 formation energies moved by 0.13 eV, and 39 levels by 0.12 (root mean squares; both about 9% of that gap). Those of charged added O, of two holes and of two trapped electrons moved by up to 0.5. At the same structures, 16 r²SCAN levels differed in VASP by 0.04 eV, and 47 formation energies by 0.08 (root mean squares; 3 and 6% of that gap). From each method's conduction edge, 27 two-electron levels of added O, and of N, F or Cl in an O's place, lay on average 0.60 eV higher in r²SCAN than in the RPA with G₀W₀'s edge, and 0.42 higher in HSE06 (20 and 14% of G₀W₀'s gap). DD-PBE0's and HISS's differed from the RPA's by 2 and 4% of it (root mean squares).", "lab_check": "No energy or level of this defect in an amorphous film was compared with a measurement, so those and their trends with composition are unchecked. We found no sound measured energy of a peroxide of In, Ga or Zn. In crystals, the enthalpies of making Li₂O₂, SrO₂ and BaO₂ from their metals' oxides and O₂ were compared with measured ones, at 298 K and with r²SCAN's harmonic modes. HSE06's were too high by 0.29 eV for each added O (a root mean square; 49% of their size), which misses our bar of 0.2 eV, DD-PBE0's by 49%, HISS's by 41% and r²SCAN's by 27%. HSE06's changes between metals were off by 17% of the measured changes, within our bar of 50%. HSE06's gap of amorphous InGaZnO₄ is 21% under measured ones, and DD-PBE0's and HISS's are 8 to 9% over.", "cell": {"atoms": "In32 Ga16 Zn24 O96", "side_Å": 12.96, "film's_density_g/cm³": 6.04}, "site": "cell 4, site 127, an O that was chosen at random, apart from its cell's others", "cell's_gap_eV": {"r²SCAN": 1.03, "HSE06": 2.09, "DD-PBE0": 2.94, "HISS": 3.02, "HSE06, relaxed": 2.14}, "calculated_static_permittivity_in_the_correction": 13.1, "charges": [{"charge": "0", "starting_structures": "48", "it_is": "a peroxide ion", "bonds": ["O–O at 1.452 Å"], "its_anions": [{"atom": "O", "its_metals_(and_how_many_O_each_has)": "Zn at 1.91 Å (4 O), Zn at 2.05 Å (5 O)", "Bader_charge_e": -0.7}, {"atom": "O", "its_metals_(and_how_many_O_each_has)": "In at 2.13 Å (6 O), In at 2.28 Å (7 O), In at 2.52 Å (6 O)", "Bader_charge_e": -0.71}], "from_the_chosen_site_Å": 3.67, "film's_change": {"furthest_move": "O by 0.58 Å", "move_over_0.5_Å": "1 O", "bonds_broken": "1 In–O and 1 Zn–O"}, "atoms_within_3.5_Å_xyz": "O 0.42 0.30 -0.51; O -0.42 -0.30 0.51; Zn 0.94 -1.23 -1.78; Zn 0.59 2.18 -0.82; In 0.69 -0.86 2.24; O -1.13 -1.38 -1.96; In -1.31 -2.33 -0.03; O 0.72 -2.76 -0.40; O 2.62 -0.33 1.19; Zn -1.28 0.47 -2.67; O -0.75 0.94 2.85; In -2.41 -0.11 2.04; O -1.18 -1.95 2.26; O -2.30 2.34 0.72; O 0.91 0.02 -3.26; O -0.68 2.41 -2.29; Ga 3.27 1.07 0.16; O 2.53 1.97 -1.30; O -3.23 -1.28 0.40", "its_own_atoms'_wavenumbers_cm⁻¹": [938, 530, 441, 350, 303, 182], "formation_energy_eV": {"r²SCAN": 0.64, "HSE06": 0.71, "DD-PBE0": 0.68, "HISS": 0.46, "HSE06, relaxed": 0.7}, "to_add_for_a_free_energy_eV": {"against": "0.2 bar of O₂"}}, {"charge": "−1", "starting_structures": "9, of which 7 trapped their charge on other atoms", "its_anions": [{"atom": "O", "its_metals_(and_how_many_O_each_has)": "Zn at 1.93 Å (4 O), Ga at 2.08 Å (5 O), In at 2.30 Å (6 O), In at 2.65 Å (7 O)", "Bader_charge_e": -1.04, "spin": 0.47}], "atoms_with_at_least_0.1_of_the_hole's_spin": [{"atom": "O", "its_metals_(and_how_many_O_each_has)": "Zn at 1.93 Å (4 O), Ga at 2.08 Å (5 O), In at 2.30 Å (6 O), In at 2.65 Å (7 O)", "Bader_charge_e": -1.04, "spin": 0.47, "is_the_defect's_own_atom": true}, {"atom": "O", "its_metals_(and_how_many_O_each_has)": "Ga at 1.89 Å (5 O), Zn at 1.94 Å (4 O), In at 2.18 Å (6 O)", "Bader_charge_e": -1.08, "spin": 0.39, "from_the_first_Å": 2.21, "is_the_defect's_own_atom": false}], "from_the_chosen_site_Å": 3.26, "film's_change": {"furthest_move": "O by 1.02 Å", "move_over_0.5_Å": "2 O", "bonds_broken": "2 In–O and 1 Zn–O", "bonds_made": "1 In–O"}, "atoms_within_3.5_Å_xyz": "O 0.00 0.00 0.00; Zn -1.05 -0.62 -1.49; Ga -0.07 -0.15 2.07; O -1.39 1.01 1.39; In -0.11 2.29 0.18; O 0.62 -1.82 -1.79; In 1.18 -2.33 0.42; O 1.65 -0.87 1.91; O 1.54 1.95 1.34; Zn 2.68 0.51 0.72; O -1.77 1.08 -2.49; O -0.78 -3.12 0.34; O 0.58 2.85 -1.76; O 3.17 0.60 -1.14; O -2.74 -1.50 -1.41; Zn -3.23 0.41 1.26", "formation_energy_eV": {"r²SCAN": 0.86, "HSE06": 1.2, "DD-PBE0": 0.84, "HISS": 0.96, "HSE06, relaxed": 1.15}, "of_which_the_images'_correction_in_r²SCAN_eV": 0.1, "the_hole_as_it_relaxed_in_HSE06_directly,_with_that_method's_lengths_and_spins": {"its_anions": [{"atom": "O", "its_metals_(and_how_many_O_each_has)": "Zn at 1.93 Å (4 O), Ga at 2.11 Å (5 O), In at 2.29 Å (6 O)", "spin": 0.54}], "atoms_with_at_least_0.1_of_the_hole's_spin": [{"atom": "O", "its_metals_(and_how_many_O_each_has)": "Zn at 1.93 Å (4 O), Ga at 2.11 Å (5 O), In at 2.29 Å (6 O)", "spin": 0.54, "is_the_defect's_own_atom": true}, {"atom": "O", "its_metals_(and_how_many_O_each_has)": "Ga at 1.87 Å (5 O), Zn at 1.95 Å (4 O), In at 2.16 Å (6 O)", "spin": 0.39, "from_the_first_Å": 2.15, "is_the_defect's_own_atom": false}], "from_the_chosen_site_Å": 3.3, "from_the_other_charges'_forms_Å": {"0": 4.4, "−2": 2.6}, "film's_change": {"furthest_move": "O by 0.96 Å", "move_over_0.5_Å": "2 O", "bonds_broken": "2 In–O and 1 Zn–O", "bonds_made": "1 In–O"}, "formation_energy_eV": {"HSE06, relaxed": 1.15}}}, {"charge": "−2", "starting_structures": "39", "it_is": "an oxide ion", "its_anions": [{"atom": "O", "its_metals_(and_how_many_O_each_has)": "Ga at 1.92 Å (5 O), Zn at 1.96 Å (4 O), Ga at 2.06 Å (5 O), In at 2.23 Å (6 O)", "Bader_charge_e": -1.32}], "from_the_chosen_site_Å": 4.67, "film's_change": {"furthest_move": "O by 1.36 Å", "move_over_0.5_Å": "3 O", "bonds_broken": "2 In–O and 1 Zn–O", "bonds_made": "2 In–O"}, "atoms_within_3.5_Å_xyz": "O 0.00 0.00 0.00; Ga 1.30 -1.38 0.26; Zn -1.74 -0.75 -0.51; Ga 0.28 0.88 1.84; In 1.23 0.93 -1.61; O 1.55 -0.51 1.98; O 1.38 -1.32 -1.71; O -0.06 2.48 0.95; O -2.54 1.04 0.09; Ga -1.40 2.41 -0.32; O -0.81 1.96 -2.12; O -1.17 0.28 2.81; O 2.95 0.74 -0.50; O 0.53 -2.85 1.19; O -2.05 -2.58 -0.01", "its_own_atoms'_wavenumbers_cm⁻¹": [560, 472, 409], "formation_energy_eV": {"r²SCAN": 0.08, "HSE06": 0.14, "DD-PBE0": -0.58, "HISS": -0.44, "HSE06, relaxed": 0.07}, "of_which_the_images'_correction_in_r²SCAN_eV": 0.41, "to_add_for_a_free_energy_eV": {"against": "0.2 bar of O₂", "100 °C": 0.4}}], "between_the_charges'_forms_in_r²SCAN_Å": {"0 and −1": 4.4, "0 and −2": 3.5, "−1 and −2": 2.6}, "levels_from_the_conduction_edge_eV": {"(0/−2)": {"r²SCAN": -0.28, "HSE06": -0.29, "DD-PBE0": -0.63, "HISS": -0.45, "HSE06, relaxed": -0.31}, "(0/−1)": {"r²SCAN": 0.22, "HSE06": 0.48, "DD-PBE0": 0.16, "HISS": 0.5, "HSE06, relaxed": 0.45}, "(−1/−2)": {"r²SCAN": -0.78, "HSE06": -1.06, "DD-PBE0": -1.42, "HISS": -1.4, "HSE06, relaxed": -1.08}}, "those_levels_over_the_valence_edge_eV": {"(0/−2)": {"r²SCAN": 0.75, "HSE06": 1.8, "DD-PBE0": 2.32, "HISS": 2.57, "HSE06, relaxed": 1.82}, "(0/−1)": {"r²SCAN": 1.25, "HSE06": 2.57, "DD-PBE0": 3.1, "HISS": 3.52, "HSE06, relaxed": 2.59}, "(−1/−2)": {"r²SCAN": 0.25, "HSE06": 1.03, "DD-PBE0": 1.53, "HISS": 1.62, "HSE06, relaxed": 1.06}}, "correlation_energy_U,_the_second_electron's_level_less_the_first's_eV": {"r²SCAN": -1.0, "HSE06": -1.54, "DD-PBE0": -1.58, "HISS": -1.9, "HSE06, relaxed": -1.53}, "stablest_of_these_charges_at_the_conduction_edge,_before_any_hop": {"r²SCAN": "−2", "HSE06": "−2", "DD-PBE0": "−2", "HISS": "−2", "HSE06, relaxed": "−2"}, "those_methods_agree_on_it": true, "note_on_the_runs": "A run of rough relaxations has up to four, with the time of all and the steps of the longest.", "run_times": ["rough r²SCAN relaxations of a search, in our DFT code, 36 runs (168 to 169 atoms): 112 to 2,187 s each on 4 vCPUs (AMD EPYC, Intel Xeon).", "relaxations with a learned potential, and not DFT, 2 runs (169 atoms): 4 to 6 s each on one shared H100.", "r²SCAN relaxation and single point, in our DFT code, 3 runs (169 atoms): 171 to 628 s each on 8 vCPUs (AMD EPYC, Intel Xeon).", "single points in HSE06, DD-PBE0, HISS, with the search for lower states, in our DFT code, 3 runs (169 atoms): 46 to 109 s each on one H100.", "HSE06 relaxation and single point, in our DFT code, 4 runs (169 atoms): 29 to 65 s each on one H100.", "r²SCAN force constants by finite differences, in our DFT code, 3 runs (168 to 169 atoms): 205 to 780 s each on 8 vCPUs (AMD EPYC, Intel Xeon).", "the molecule O₂ in each method, in our DFT code (2 atoms): 291 s on 8 vCPUs (AMD EPYC).", "rough r²SCAN relaxations of a search, in our DFT code (168 atoms): 78 s on 8 vCPUs (AMD EPYC).", "r²SCAN relaxation and single point, in our DFT code (168 atoms): 13 s on one H200.", "single points in HSE06, DD-PBE0, HISS, with the search for lower states, in our DFT code (168 atoms): 37 s on one H200.", "HSE06 relaxation and single point, in our DFT code (168 atoms): 28 s on one H200.", "single points in r²SCAN, HSE06, DD-PBE0, HISS, with the search for lower states, in our DFT code (168 atoms): 120 s on one H200.", "single points in HSE06, with the search for lower states, in our DFT code (168 atoms): 39 s on one H200."]}